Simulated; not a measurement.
{"formula": "BaPdCl4", "space_group": "Pbcn", "property": "refractive index and optical absorption", "method": {"name": "r²SCAN+rVV10 by independent particles, moved to HSE06's gap, without excitons, local fields, phonons or spin–orbit coupling", "program": "dft", "known_error": "In our tests on 54 crystals with direct gaps over 1.2 eV, it missed the refractive index measured below the gap by 3% on average, while Abbe numbers were about a quarter too high, and absorption near the edge was often only half the measured."}, "notes": ["If this gap lies between the filled and the empty d levels of Pd, excitations within that shell can absorb light far below it.", "The onsets share the error of HSE06's gap. We have no test on such crystals, and in our tests on nine compounds of Pd, Pt or Ir without moments, none an oxide, fluoride or chloride, HSE06 missed the measured gap by 0.3 eV on average, either way.", "The remaining notes are on the crystal's structure and ground state.", "In our tests on compounds of Rh, Ir, Pd, Pt or Au with oxygen or a halogen, the gap in r²SCAN+rVV10 was typically 30 to 50% narrower than HSE06's, which may itself be too wide."], "structure": {"cell": {"a": 6.849, "b": 12.544, "c": 7.408}, "sites": [["Ba", "4c", 0, 0.352, 0.25], ["Pd", "4a", 0, 0, 0], ["Cl", "8d", 0.1094, 0.1734, 0.5318], ["Cl", "8d", 0.2057, 0.4361, 0.6085]], "relaxed_in": "r²SCAN+rVV10", "starting_structure": "a measured one from the Crystallography Open Database"}, "values": {"refractive_index_at_long_wavelengths": 1.92, "electronic_permittivity": 3.68, "refractive_index_at_589_nm": 1.98, "refractive_index_at_589_nm_by_polarisation": {"along a": 2.02, "along b": 2.1, "along c": 1.81}, "birefringence_at_long_wavelengths": 0.243, "birefringence_at_589_nm": 0.29, "abbe_number": 20, "onset_of_direct_absorption_at_1_per_μm_eV": 3.4, "onset_above_band_gap_eV": 0.48, "onset_of_direct_absorption_at_10_per_μm_eV": 3.97, "direct_absorption_at_589_nm_per_μm": 0, "efficiency_of_an_ideal_solar_cell_0.5_μm_thick_by_direct_absorption_percent": 2.2}, "ground_state": {"method": "r²SCAN+rVV10", "program": "dft", "energy_above_hull_meV_per_atom": 16, "magnetic_order": "none"}, "notes_on_the_results": {"notes": ["Every transition is moved up by 1.43 eV, which makes the least direct gap 2.91 eV, as in HSE06. That is also its band gap.", "The transition across r²SCAN+rVV10's least direct gap, at Γ, is forbidden or nearly so: its Kane energy 2|p|²/m is under 0.01 eV. The first transition at that point whose mean Kane energy is 1 eV or more lies 1.84 eV higher.", "Direct absorption that is under 1 per μm, but can still matter in a thick piece, begins at the least direct gap of 2.91 eV.", "Some polarisation reaches 1 per μm at 3.19 eV, and at 3.43 eV all of them do, a spread of 0.24 eV. By axis, it is first reached at 3.19 eV along a, 3.42 eV along b and 3.33 eV along c. In between, the strongest absorption falls back to 1.1 per μm, at 3.32 eV.", "Up to 10 eV, the mean ε₂, smoothed, has peaks of 1.1 at 4.1 eV, 3.7 at 5.0 eV and 3.6 at 6.2 eV.", "Sunlight (AM1.5G) offers 2.4 mA/cm² above the band gap of 2.91 eV, of which a film 500 nm thick on a mirror, with no reflection at its front, absorbs 0.9. With only the radiative loss of a perfect absorber with that gap, a film's efficiency would be 2.2%."]}, "run_times": {"this_property": ["HSE06 single point with band energies (24 atoms, 24 k-points, bands at 4 k-points): 39 s on 32 vCPUs (AMD EPYC).", "r²SCAN+rVV10 single point with independent-particle optics, 2 runs (24 atoms, 36 k-points): 24 s (1 k-point for the optics, 77 empty bands) and 7.7 min (154 empty bands) on 16 vCPUs (AMD EPYC).", "Together these used 2.5 vCPU-hours."]}}